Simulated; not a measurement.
{"formula": "TeSe5", "space_group": "C2", "property": "point defect", "of": {"defect": "Te vacancy"}, "method": {"name": "HSE06 supercell at one k-point, with the atoms held where r²SCAN+rVV10 left them after a search in PBEsol, and corrected for its size", "program": "VASP 6.6.1, with our DFT code for the band gap and the permittivities, and pydefect 0.10.1 for the correction", "known_error": "Seven anion vacancies' levels were 0.5 eV from measured ones on average."}, "notes": ["Charges from +2 to −2 were calculated, in a supercell of 48 atoms whose images lie 11.4 Å apart. There, at one mean-value k-point, away from Γ, VASP relaxed 18 defect structures with PBEsol, and then, with r²SCAN+rVV10, the best at each charge that the defect held. A relaxation stops, often at its first step in the second functional, once it is predicted to gain under 4 meV more in the first or 8 meV in the second, and that gain is counted. One that runs out of steps may have up to 50 meV left. The size correction (after Kumagai and Oba) uses a static permittivity of 12.1 to 19.0 by axis.", "Only the nearest neighbours are listed, so longer bonds may be left out.", "The remaining notes are on the crystal's structure and ground state.", "Without spin–orbit coupling, a narrow gap in r²SCAN+rVV10 of a compound of Sb, Te, Hg or Tl can be too wide as well as too narrow."], "caution": "Some of these results are doubtful; see the notes after them.", "structure": {"cell": {"a": 7.542, "b": 4.278, "c": 10.382, "beta": 90.66}, "sites": [["Te", "2a", 0, 0, 0], ["Se", "2b", 0, 0.9516, 0.5], ["Se", "4c", 0.1146, 0.6126, 0.3391], ["Se", "4c", 0.1149, 0.6164, 0.824]], "relaxed_in": "r²SCAN+rVV10", "starting_structure": "a calculated one, made by putting other elements into a structure from the Materials Project or the Crystallography Open Database and relaxing it with the learned potential PET-OMat"}, "values": {"host_band_gap_eV": 1.38, "stable_charges": [2, 1, 0, -1, -2], "transition_levels": [{"charges": "+2/+1", "above_valence_band_eV": 0.11, "below_conduction_band_eV": 1.27}, {"charges": "+1/0", "above_valence_band_eV": 0.4, "below_conduction_band_eV": 0.98}, {"charges": "0/-1", "above_valence_band_eV": 0.44, "below_conduction_band_eV": 0.94}, {"charges": "-1/-2", "above_valence_band_eV": 0.7, "below_conduction_band_eV": 0.68}]}, "ground_state": {"method": "r²SCAN+rVV10", "program": "our DFT code", "energy_above_hull_meV_per_atom": 1, "magnetic_order": "none"}, "notes_on_the_results": {"notes": ["From another starting structure this defect rearranged the whole cell, so a lower form exists, its energies are upper limits, and its levels may be wrong.", "VASP then ran HSE06 on five of the defect's structures and on the perfect cell, with the atoms held. Those are the states that were stable in r²SCAN or might become so, and the hybrid hasn't tested any other charge. The valence-band top is the perfect cell's highest level, moved by r²SCAN's step from its k-point to the true top, and the gap of 1.4 eV is HSE06's by our DFT code. These values leave out spin–orbit coupling, which narrows the ground state's gap by 0.03 eV.", "As the Fermi level rises through the gap, the defect's charge goes from +2 to +1, then 0, then −1, then −2. (+2/+1) lies 0.11 eV above the valence-band top and 1.27 eV below the conduction-band bottom. (+1/0) lies 0.40 eV above the valence-band top and 0.98 eV below the conduction-band bottom. (0/−1) lies 0.44 eV above the valence-band top and 0.94 eV below the conduction-band bottom. (−1/−2) lies 0.70 eV above the valence-band top and 0.68 eV below the conduction-band bottom.", "Counting from the valence-band top, the study from r²SCAN+rVV10's energies, in the same gap, has (+2/+1) at 0.00 eV; (+1/−1) at 0.26 eV; (−1/−2) at 0.67 eV.", "At a charge of 0, its 2 nearest Se (at first 2.61 Å away) move by up to 0.8 Å outwards and 0.2 Å inwards, and two Se have formed a bond of 2.41 Å. At a charge of −1, with one unpaired electron and 59% of the atoms' spin on two Se, its 2 nearest Se (at first 2.61 Å away) move about 0.25 Å inwards. At a charge of +1, with one unpaired electron and 75% of the atoms' spin on two Se, its 2 nearest Se (at first 2.61 Å away) move by up to 0.9 Å outwards and 0.1 Å inwards, and two Se have formed a bond of 2.40 Å. At a charge of −2, its 2 nearest Se (at first 2.61 Å away) move about 0.6 Å inwards. At a charge of +2, one Se atom nearby moves 1.0 Å away from the site, and then has 2 Se at 2.36 to 2.42 Å, while 3 other Se atoms move 0.6 to 0.7 Å, and 4 atoms have between them formed 2 Se–Se bonds of 2.42 to 2.53 Å.", "At a charge of +2 at least one starting structure didn't settle, or rearranged the whole cell, and is left out. That near the valence-band top, and at so high a charge, (+2/+1) may not lie in the gap at all, given the error of the correction for the cell's size.", "The charge 0 is stable by only 0.02 eV, which is within this method's error, so it may not be stable at all.", "The remark that a lower form exists rests on runs at a charge of −4 and −6, beyond the charges that were calculated here. So a further charge may be stable, but that doesn't show a lower form at any of these.", "The remaining notes are on the crystal's structure and ground state.", "The crystal's relaxation began in space group P1 with 6 atoms in the primitive cell, and ended within 0.03 Å of the higher symmetry of space group C2."]}, "run_times": {"this_property": ["Our DFT code, r²SCAN single point, 2 runs (6 atoms): 14 s (60 k-points) and 28 s (252 k-points) on 4 vCPUs (Intel Xeon).", "Our DFT code, r²SCAN single point with band energies, 5 runs (6 atoms): from 8 s (60 k-points, bands at 15 k-points) to 53 s (60 k-points, bands at 166 k-points) on 4 vCPUs, summing to 2.1 min.", "Our DFT code, HSE06 single point with band energies (6 atoms, 96 k-points, bands at 7 k-points): 2.3 min on 16 vCPUs (Intel Xeon).", "Our DFT code, r²SCAN DFPT Γ-point phonons, permittivity and Born charges with their ground state (6 atoms, 168 k-points, 1,014-point k-mesh for the density and further k-points of its own for the field's response): 5.0 min on 16 vCPUs (Intel Xeon).", "pydefect, finite-size charge corrections, 20 runs: 2 to 3 s each on 4 vCPUs, summing to 44 s.", "Its runs, timed or not, include those on the perfect crystal, and the semilocal search for the defect's structures."]}}